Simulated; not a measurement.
{"formula": "BaCdCl4", "space_group": "P4/nbm", "property": "effective masses", "method": {"name": "r²SCAN+rVV10 without spin–orbit coupling or phonons, as the bare bands' conductivity masses, averaged over each edge's carriers at 300 K", "program": "The DFT code and BoltzTraP2 26.3.1", "known_error": "We have no test on bands as narrow as its holes', whose masses depend strongly on the functional, and whose real carriers often hop as small polarons, while in our tests the electrons' masses of 12 semiconductors were 8% off HSE06's."}, "notes": ["A carrier's mass is the harmonic mean over directions.", "The distance to the next band is the least at one k-point, among the states within 0.1 eV of the edge.", "The remaining notes are on the crystal's structure and ground state.", "The gap of a halide in r²SCAN+rVV10 is typically 25 to 35% too narrow, by our tests."], "values": {"electron_mass_mₑ": 0.54, "electron_masses_by_direction_mₑ": {"in the ab plane": 0.63, "along c": 0.43}, "electron_density_of_states_mass_mₑ": 0.54, "effective_density_of_conduction_states_at_300_K_per_cm3": 9.9e+18, "conduction_bottom_at": "Γ", "distance_to_the_next_conduction_band_eV": 1.09, "hole_mass_mₑ": 7.1, "hole_masses_by_direction_mₑ": {"in the ab plane": 9.8, "along c": 4.6}, "hole_density_of_states_mass_mₑ": 20, "effective_density_of_valence_states_at_300_K_per_cm3": 2.3e+21, "valence_top_at": "Γ", "distance_to_the_next_valence_band_eV": 0.0}, "structure": {"origin_choice": 2, "cell": {"a": 7.247, "c": 6.629}, "sites": [["Ba", "2a", 0.25, 0.25, 0], ["Cd", "2d", 0.75, 0.25, 0.5], ["Cl", "8m", 0.0648, 0.9352, 0.2545]], "relaxed_in": "r²SCAN+rVV10", "starting_structure": "a calculated one from the Alexandria database"}, "ground_state": {"method": "r²SCAN+rVV10", "program": "dft", "energy_above_hull_meV_per_atom": 32, "magnetic_order": "none"}, "run_times": {"this_property": ["r²SCAN+rVV10 single point with band energies, 3 runs (12 atoms, 36 k-points): from 11 s (bands at 1 k-point) to 18 s (bands at 26 k-points) on 4 vCPUs (Intel Xeon), summing to 44 s.", "r²SCAN+rVV10 single point with band energies, 4 runs (12 atoms, 36 k-points): from 12 s (bands at 126 k-points) to 21 s (bands at 320 k-points) on 16 vCPUs (Intel Xeon), summing to 63 s.", "BoltzTraP2, band interpolation and Boltzmann transport (12 atoms, 9 bands, 394 irreducible k-points): 6 s on 4 vCPUs (AMD EPYC).", "Together these used 20 vCPU-minutes."]}}